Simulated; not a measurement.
{"formula": "NpHS", "space_group": "P-6m2", "property": "orbital make-up of the electronic states", "method": {"name": "r²SCAN, with Löwdin's projections of the states", "program": "our DFT code", "known_error": "In our tests on 61 crystals, our DFT code and VASP agreed within 0.05 eV on a centre and 1 point on a share nine times in ten, but another choice of orbitals often changes a share by 10 to 60% of itself, and typically moves a centre by 0.1 eV, or by 0.3 for an early metal's d and 0.7 for a metal's p."}, "notes": ["Our DFT code projects the states on free atoms' orbitals, made orthogonal by Löwdin's method, and our own script averages over energy, so counts and shares are approximate.", "A shell's centre is the mean energy of the middle 80% of its filled states, over all its element's atoms, and its marks are the means around their 10% and 90% points. Its count includes its share of the bonds, so a formally empty shell has one too.", "Energies are from the valence-band top, and states are counted down to −12 eV, or −17 for Np 6d and S 3p. A shell may have gaps between its marks, so its centre is a mean and needn't be a level. Weight in a distant band can pull a mark far out, and the centre too.", "In reality the 5f states of Np are much changed by spin–orbit coupling and by correlation, which are left out, so their figures are only a rough guide.", "The shares of the highest filled and the lowest empty state are means over any states that are degenerate with them. Those within 0.3 eV can differ, since a flatter band nearby can outweigh that state.", "The rest of the states lies in shells that aren't named, such as most elements' outer s, or in no orbital, as between the atoms. Most metals' empty p shells aren't projected on, so their neighbours' counts and shares take in part of that weight.", "The d shell of Np is wide enough to take in part of the neighbours' states, so its weight in the filled states can be too high.", "The remaining notes are on the crystal's structure and ground state.", "A partly filled 5f shell has several states in r²SCAN, and a calculation can end in one that is up to 0.1 eV per atom above the lowest, with another gap and another ranking of the magnetic orders.", "The ground state's moments on neptunium are the spins alone, without the orbital moments that spin–orbit coupling brings. The real moments on neptunium, and their order, may be quite different, or they may vanish.", "r²SCAN puts the filled 5f levels of neptunium too high and the empty ones too low, so the real gap may be much wider than r²SCAN's.", "With spin–orbit coupling a gap in r²SCAN is usually too narrow, so it needn't be nearer the real one than the gap without.", "r²SCAN can choose the wrong magnetic order, or give one to a crystal that really has none."], "caution": "The crystal's structure or ground state is in some doubt; see the notes after the results.", "values": {"filled_shells": {"Np 6d": {"electrons_per_atom": 2.0, "centre_eV": null, "lower_mark_eV": null, "upper_mark_eV": -2.2}, "Np 5f": {"electrons_per_atom": 4.2, "centre_eV": -0.51, "lower_mark_eV": -1.9, "upper_mark_eV": -0.3}, "H 1s": {"electrons_per_atom": 1.0, "centre_eV": -3.92, "lower_mark_eV": -5.6, "upper_mark_eV": -2.8}, "S 3p": {"electrons_per_atom": 4.5, "centre_eV": -3.61, "lower_mark_eV": -5.2, "upper_mark_eV": -2.9}}, "shares_within_0.3_eV_of_the_valence_band_top_percent": {"Np 5f": 91, "S 3p": 4, "Np 6d": 4, "H 1s": 1, "the rest": 1}, "shares_within_0.3_eV_of_the_conduction_band_bottom_percent": {"Np 5f": 49, "Np 6d": 37, "S 3p": 5, "H 1s": 2, "the rest": 6}, "shares_of_the_highest_filled_state_percent": {"Np 5f": 87, "S 3p": 11, "Np 6d": 2}, "shares_of_the_lowest_empty_state_percent": {"Np 5f": 45, "Np 6d": 42, "H 1s": 3, "S 3p": 2, "the rest": 7}}, "structure": {"cell": {"a": 3.871, "c": 3.837}, "sites": [["Np", "1a", 0, 0, 0], ["H", "1c", "1/3", "2/3", 0], ["S", "1f", "2/3", "1/3", 0.5]], "relaxed_in": "r²SCAN", "starting_structure": "a calculated one, made by putting other elements into a structure from the Materials Project or the Crystallography Open Database and relaxing it with the learned potential PET-OMat"}, "ground_state": {"method": "r²SCAN", "program": "our DFT code", "energy_above_hull_meV_per_atom": 0, "magnetic_order": "antiferromagnetic", "kind_of_order_is_decided_in_this_method": false}, "notes_on_the_results": {"notes": ["Part of Np 6d lies far down, among the s bands, which pull its lower mark down to −10.7 eV, and can pull its centre too, which comes out at −4.31 eV, so neither is given as a value.", "The remaining notes are on the crystal's structure and ground state.", "In its magnetic order, a distortion strains the crystal by up to 0.2% and shifts atoms by up to 0.03 Å, which is averaged out in the structure that is given.", "Its orders lie further apart than couplings of spins could put them, mostly by their fillings of the 5f orbitals, so the order is in doubt."]}, "run_times": {"this_property": ["Our DFT code, r²SCAN single point with density of states (12 atoms, 160 k-points, 945-point k-mesh for the density of states, spin-polarised): 25 s on 16 vCPUs (AMD EPYC)."]}}